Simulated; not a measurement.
{"formula": "ScIrZn", "space_group": "P-62m", "property": "plasma frequency and Fermi velocity", "method": {"name": "r²SCAN", "program": "The DFT code and BoltzTraP2 26.3.1", "known_error": "In our tests on 28 metals, its plasma frequencies missed the measured ones by 13% in the median and were mostly too high, most of all in the magnets Fe and FeSn, at 1.7 and 2.6 times the measured."}, "notes": ["BoltzTraP2 interpolated the bands from 1950 irreducible k-points. The sums over the Fermi surface are at 300 K, without spin–orbit coupling. The plasma frequency is Drude's, unscreened. All electrons are taken to have one mean free path λ, which isn't calculated. Correlations that make electrons heavier are left out."], "structure": {"cell": {"a": 7.335, "c": 3.157}, "sites": [["Sc", "3f", 0.3835, 0, 0], ["Ir", "1a", 0, 0, 0], ["Ir", "2d", "1/3", "2/3", 0.5], ["Zn", "3g", 0.7177, 0, 0.5]], "relaxed_in": "r²SCAN", "starting_structure": "a calculated one from the Alexandria database"}, "values": {"plasma_frequency_eV": 3.11, "rms_fermi_velocity_1e5_m_per_s": 3.18, "resistivity_times_mean_free_path_1e-16_ohm_m2": 17.9, "lowest_plasma_frequency_eV": 2.91, "highest_plasma_frequency_eV": 3.47, "resistivity_times_mean_free_path_along_best_axis_1e-16_ohm_m2": 15.1, "resistivity_times_mean_free_path_along_worst_axis_1e-16_ohm_m2": 19.7}, "ground_state": {"method": "r²SCAN", "program": "dft", "energy_above_hull_meV_per_atom": 96, "magnetic_order": "none"}, "notes_on_the_results": {"notes": ["The plasma frequency is 2.91 eV in the ab plane and 3.47 along c, with a root mean square of 3.11. On their own k-mesh, these sums have 0.60 states per eV and atom at the Fermi level.", "The resistivity times λ is 19.7 × 10⁻¹⁶ Ω m² in the ab plane and 15.1 along c, with a harmonic mean of 17.9."]}, "run_times": {"this_property": ["r²SCAN single point with band energies, 2 runs (9 atoms, 351 k-points): 26 s (bands at 64 k-points) and 40 s (bands at 132 k-points) on 4 vCPUs (Intel Xeon).", "r²SCAN single point with band energies, 8 runs (9 atoms, 351 k-points): from 12 s (bands at 320 k-points) to 60 s (bands at 975 k-points) on 16 vCPUs, summing to 3.7 min.", "BoltzTraP2, band interpolation and Boltzmann transport, 5 runs (9 atoms): from 6 s (6 bands, 132 irreducible k-points) to 35 s (6 bands, 1,950 irreducible k-points) on 4 vCPUs (AMD EPYC), summing to 65 s.", "Together these used 68 vCPU-minutes."]}}